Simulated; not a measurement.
{"formula": "CoSeS", "space_group": "Pmn2_1", "property": "magnetic moments under pressure", "method": {"name": "r²SCAN, from cells of slightly less and more volume with the shape and atoms relaxed, at 0 K", "program": "dft", "known_error": "In our tests of r²SCAN on three strongly magnetic metals, the net moment's fall with pressure was within 12% of the measured one in two of them, but three times too small in YFe₂, and in 29 crystals whose d ln m/d ln V was 1 or more, another meta-GGA found no magnetic order in half, and typically differed by a factor of two in the rest."}, "notes": ["The remaining notes are on the crystal's structure and ground state.", "Without a U, r²SCAN can turn an insulating sulfide or selenide with moments into a metal, as r²SCAN did GaV₄S₈ in our tests, though most such metals had no gap in HSE06 either.", "r²SCAN can give a metal moments that are too large, or that the real one lacks, and can choose the wrong order."], "structure": {"cell": {"a": 3.571, "b": 4.697, "c": 5.68}, "sites": [["Co", "2a", 0, 0.2342, 0], ["Se", "2a", 0, 0.4478, 0.3817], ["S", "2a", 0, 0.0521, 0.6234]], "relaxed_in": "r²SCAN", "starting_structure": "a calculated one from the Alexandria database"}, "values": {"log_moment_slope_with_log_volume": 1.02, "hydrostatic_bulk_modulus_GPa": 108}, "ground_state": {"method": "r²SCAN", "program": "dft", "energy_above_hull_meV_per_atom": 22, "magnetic_order": "ferromagnetic"}, "notes_on_the_results": {"notes": ["With 2% less and more volume (steps of 0.02 in ln V), and the shape and atoms relaxed, in the same magnetic order, the pressure changes by +2.27 and −2.05 GPa, which is a bulk modulus of 108 GPa. Each 1% of volume changes a by 0.40%, b by 0.30% and c by 0.30%.", "The integral of the spin density's size, which is 0.43 μB per atom, changes by −1.96% when squeezed and by +2.11% when stretched, so d ln m/d ln V is 1.02. The net moment doesn't change."]}, "run_times": {"this_property": ["r²SCAN relaxation in a fixed cell, 8 runs (6 atoms, 924 k-points, spin-polarised): from 19 s (1 step) to 35 s (4 steps) on 16 vCPUs (AMD EPYC), summing to 3.6 min."]}}